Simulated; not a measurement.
{"compound": "Ta(C5H15N2Si)2(C6F5N)Cl", "formula": "C16H30ClF5N5Si2Ta", "g_per_mol": 660.0, "ligands_with_charges_guessed_from_their_bond_lengths": {"C5H15N2Si": "CN(C)[N-][Si](C)(C)C, bound by 2 N", "C6F5N": "[N-2]c1c(F)c(F)c(F)c(F)c1F, bound by 1 N", "Cl": "[Cl-], bound by 1 Cl"}, "crystal": "The start is a measured structure (at 193 K, Gaess et al., 2007, doi:10.1021/ic062435e; COD 4333211). As it's used here, it's in P2_1/c and is made of molecules, with 4 C16H30ClF5N5Si2Ta in a primitive cell.", "method": "Plane-wave PAW DFT in VASP 6.6.1, at 520 eV, without spin–orbit coupling. rev-vdW-DF2 relaxed the crystal, with its cell and in its starting symmetry unless a mode at Γ proved clearly unstable, and the free molecule. r²SCAN-D4, r²SCAN+rVV10 and, in all but the dearest crystals, PBE0-D4 are single points on those structures. The compound is taken to stay this crystal and to evaporate whole: melting, other crystal forms, the loss of a ligand and decomposition weren't calculated, so a value doesn't show that it can be sublimed. Each molecule is in a cube that keeps it over 9 Å from its images, with a dipole correction. The crystal's k-mesh is 2×1×1 for its energies, in a primitive cell of 7.8×15.8×20.8 Å, and repeats over at least 10.5 Å for its relaxation. PBE0's exact exchange is cut off at 7 Å in both phases. No larger or smaller molecule was tried in the vapour. Its vibrations weren't calculated, so it has no vapour pressure, and the crystal's stability is untested.", "known_errors": ["In a check against measurements, rev-vdW-DF2 met our marks for enthalpies and temperatures, but missed our mark for changes between like compounds. They're mostly halides, carbonyls, cyclopentadienyls and β-diketonates, with no amide or alkoxide. Some vibrations, single points and gases' shapes were redone after its first scores.", "On 69 measured crystals the enthalpy's mean error was 13% in rev-vdW-DF2, 13% in r²SCAN-D4, 19% in r²SCAN+rVV10 and 11% in PBE0-D4, with biases of +8%, +3%, +17% and +3%. Part of that is the measurements', as two of one compound differ by 13% on average, in the 39 that have several. In rev-vdW-DF2 the change between 92 like pairs was off by 14 kJ/mol (81% of its mean size), with the right sign in 40 of the 53 changes of 10 kJ/mol or more.", "On 29, the kelvins at which a measured pressure is reached were off by 8%, 12%, 8% and 12%, in that order of methods, and the pressures by a mean 1.0, 1.6, 1.0 and 1.7 powers of ten. For the 16 metal-organics, hypothetical packings included, log10 of the calculated pressure over the measured one averaged +1.2, +1.9, +0.1 and +2.4, and 9 M(acac)3's entropies of sublimation were 12 to 20% too high, which r²SCAN+rVV10's high enthalpies offset.", "Hypothetical packings were off by 24% in 25 enthalpies and 15% in 6 temperatures, in rev-vdW-DF2. The worst temperature, ZrBr4's, was off by -44%.", "A second DFT program, our DFT code, repeated 44 early crystals' static energies on the same structures. It differed by a mean 1.5% in r²SCAN+rVV10, but was always lower in rev-vdW-DF2: by 4 to 7% for compounds with carbon, and by up to 18% for halides.", "In small crystals, 680 eV (six tested) or finer grids (five) moved the static energies by 0.6% at most. Another 3 Å on the least vacuum and the mesh's least repeat (eleven) moved them by up to 0.3%, or 2% in SbI3. A larger cell for the vibrations moved six crystals' entropies by up to 1.6%, and their lowest optical modes by up to 7%, but in 39 whose first cell had forces of over 0.04 eV/Å it moved the entropy by up to 6%, and in 17 of those a low mode by 10 to 58%. ", "For a random 30 early molecules of over 35 atoms, a longer search of the gas's shapes, from another seed, gained at most 0.6 kJ/mol (0.3% of the static energy). "], "spin": {"net_unpaired_electrons": "0", "about": "No other spin of the crystal's own molecule was calculated."}, "sublimation": [{"change": "Ta(C5H15N2Si)2(C6F5N)Cl, crystal → Ta(C5H15N2Si)2(C6F5N)Cl, gas", "static_energy_kJ_per_mol": {"rev-vdW-DF2": 149.6, "r²SCAN-D4": 134.9, "r²SCAN+rVV10": 156.9, "PBE0-D4": 128.8, "range": "28.1 kJ/mol, 20% of their mean size"}, "enthalpy_at_298_K_kJ_per_mol_guessed_as_2RT_less": {"rev-vdW-DF2": 144.6, "r²SCAN-D4": 130.0, "r²SCAN+rVV10": 152.0, "PBE0-D4": 123.8, "range": "28.2 kJ/mol, 20% of their mean size"}}], "parts_of_the_first_static_energy_kJ_per_mol": {"parting_the_rigid_molecules_in_rev-vdW-DF2": 156.3, "their_relaxing_in_the_gas_in_rev-vdW-DF2": -6.8, "the_D4_term_of_r²SCAN-D4": 82.6, "the_D4_term_of_PBE0-D4": 130.8}, "in_rev-vdW-DF2": {"mean_bonds_Å": {"measured": {"Ta–Cl": 2.4, "Ta–N": 2.054}, "relaxed_crystal": {"Ta–Cl": 2.404, "Ta–N": 2.077}, "gas": {"Ta–Cl": 2.379, "Ta–N": 2.085}}, "crystal": {"density_g_per_cm3": 1.713, "short_contacts_between_molecules_Å": {"Cl···H": 2.78, "Cl···C": 3.37, "F···C": 3.03}, "space_group": "P2_1/c", "hall_symbol": "-P 2ybc", "cell_Å_and_degrees": [15.773, 7.838, 20.752, 90.0, 93.942, 90.0], "fractional_sites": "Ta 0.2023 0.5735 0.8405; Cl 0.1156 0.3282 0.8133; Si 0.1433 0.8227 0.9733; Si 0.3363 0.8800 0.7626; F 0.5303 0.1384 0.0523; F 0.3694 0.1823 0.0916; F 0.5694 0.2628 0.9333; F 0.2496 0.3523 0.0160; F 0.4522 0.4362 0.8582; N 0.2872 0.4804 0.8942; N 0.1420 0.7310 0.8954; N 0.2580 0.7274 0.7781; N 0.0782 0.7384 0.8418; N 0.2298 0.5876 0.7371; C 0.4716 0.2256 0.0145; C 0.3897 0.2488 0.0343; C 0.4913 0.2899 0.9547; C 0.3291 0.3360 0.9952; C 0.4305 0.3782 0.9166; C 0.3464 0.4038 0.9342; C 0.9953 0.6697 0.8572; C 0.0699 0.9078 0.8115; C 0.1652 0.6316 0.6852; C 0.2972 0.4776 0.7138; C 0.2576 0.8275 0.0032; C 0.0819 0.6791 0.0260; C 0.1009 0.0464 0.9697; C 0.3289 0.0436 0.8277; C 0.4471 0.7899 0.7670; C 0.3113 0.9752 0.6803; H 0.0037 0.5426 0.8788; H 0.9542 0.6606 0.8122; H 0.9643 0.7550 0.8911; H 0.0406 0.9999 0.8435; H 0.0292 0.8966 0.7664; H 0.1332 0.9538 0.8010; H 0.1162 0.7121 0.7049; H 0.1358 0.5129 0.6661; H 0.1944 0.7004 0.6460; H 0.2682 0.3582 0.6951; H 0.3435 0.4487 0.7543; H 0.3294 0.5411 0.6747; H 0.2849 0.6986 0.0071; H 0.2648 0.8877 0.0514; H 0.2957 0.9025 0.9708; H 0.0161 0.6585 0.0063; H 0.0789 0.7305 0.0752; H 0.1140 0.5540 0.0296; H 0.1378 0.1271 0.9383; H 0.1070 0.1031 0.0186; H 0.0337 0.0541 0.9522; H 0.2661 0.1052 0.8270; H 0.3765 0.1442 0.8211; H 0.3434 0.9869 0.8758; H 0.4618 0.7237 0.8132; H 0.4928 0.8955 0.7635; H 0.4573 0.7006 0.7273; H 0.3170 0.8817 0.6412; H 0.3569 0.0783 0.6722; H 0.2467 0.0300 0.6754"}, "gas": {"Ta(C5H15N2Si)2(C6F5N)Cl": {"search": "The learned potential OrbMol-v2 relaxed 40 shaken starts, with any groups turned, and no other isomer tried. DFT relaxed the shape that it has in the crystal's start, and the potential's lowest. They ended within 0.3 kJ/mol.", "ligand_atoms_at_bonding_distance": "Ta has 1 Cl and 5 N", "dipole_D": 9.03, "structure_Å": "Ta 0.130 -0.739 -0.818; Cl -1.498 -1.467 -2.393; Si 1.805 2.232 -1.859; Si 2.354 -2.031 1.733; F -3.909 3.426 3.753; F -3.242 4.348 1.250; F -3.068 0.932 4.549; F -1.764 2.814 -0.433; F -1.579 -0.614 2.883; N -0.855 0.275 0.342; N 1.385 0.519 -1.689; N 1.311 -1.912 0.329; N 1.744 -0.600 -2.536; N 0.398 -2.874 -0.220; C -3.169 2.659 2.919; C -2.826 3.123 1.650; C -2.739 1.394 3.320; C -2.064 2.330 0.800; C -1.974 0.617 2.460; C -1.596 1.046 1.166; C 1.389 -0.417 -3.950; C 3.141 -1.028 -2.371; C 0.997 -3.891 -1.095; C -0.587 -3.452 0.713; C 1.689 2.940 -0.131; C 0.596 3.070 -3.023; C 3.557 2.443 -2.516; C 3.109 -0.319 1.839; C 1.441 -2.426 3.327; C 3.668 -3.348 1.445; H 0.341 -0.101 -4.022; H 1.504 -1.379 -4.471; H 2.044 0.332 -4.433; H 3.844 -0.290 -2.795; H 3.282 -1.987 -2.893; H 3.344 -1.168 -1.302; H 1.730 -3.410 -1.753; H 0.202 -4.344 -1.706; H 1.496 -4.677 -0.499; H -1.418 -3.869 0.127; H -0.966 -2.661 1.372; H -0.129 -4.256 1.318; H 0.735 2.669 0.345; H 1.754 4.040 -0.161; H 2.507 2.564 0.503; H 0.681 2.683 -4.051; H 0.780 4.157 -3.060; H -0.438 2.913 -2.683; H 4.304 1.967 -1.862; H 3.793 3.520 -2.557; H 3.685 2.046 -3.535; H 3.655 -0.053 0.920; H 3.814 -0.256 2.683; H 2.323 0.437 1.995; H 0.605 -1.730 3.494; H 2.135 -2.333 4.180; H 1.041 -3.452 3.343; H 3.226 -4.355 1.375; H 4.389 -3.366 2.279; H 4.232 -3.163 0.517"}}}, "run_times": ["r²SCAN single point on a molecule, to choose its spin, in VASP (60 atoms): 102 s on 16 vCPUs (AMD EPYC).", "rev-vdW-DF2 relaxation of a crystal and its cell in VASP (240 atoms): 2,373 s on 32 vCPUs (AMD EPYC).", "single points on a crystal, up to r²SCAN+rVV10, in VASP (240 atoms): 1,399 s on 32 vCPUs (Intel Xeon).", "single points on a crystal, up to PBE0, in VASP (240 atoms): 4,331 s on 32 vCPUs (AMD EPYC).", "rev-vdW-DF2 single point on a molecule in its crystal's shape, in VASP (60 atoms): 295 s on 16 vCPUs (AMD EPYC).", "a search of a molecule's shapes, with the learned potential OrbMol-v2 (60 atoms): 172 s on 8 vCPUs (Intel Xeon).", "rev-vdW-DF2 relaxation of a molecule in VASP, 2 runs (60 atoms): 1,515 to 2,355 s each on 16 vCPUs (AMD EPYC, Intel Xeon).", "single points on a molecule, up to r²SCAN+rVV10, in VASP (60 atoms): 1,270 s on 16 vCPUs (AMD EPYC).", "single points on a molecule, up to PBE0, in VASP (60 atoms): 2,644 s on 16 vCPUs (Intel Xeon)."]}